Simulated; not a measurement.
{"formula": "Gd2HfO5", "space_group": "C2/c", "property": "phonon spectrum", "method": {"name": "harmonic phonons by finite displacements in r²SCAN", "program": "The DFT code for the forces and phonopy 4.13 for the interpolation, with our own scripts for the force constants and sums", "known_error": "In our tests of r²SCAN on magnetic insulators, mostly with a U, the highest optical frequency at Γ, without any longitudinal shift, was typically 1% from the measured one and at worst 35% (17 crystals), and the entropy, which lacks the spins' part, up to 22% too low (4)."}, "notes": ["The force constants are from frozen waves at 6 distinct wavevectors, on a superlattice that is at least 11 Å across.", "The LO–TO splitting is from Born charges and ε∞ found by perturbation theory with PBEsol, on the crystal as relaxed in PBEsol, so the longitudinal modes and the highest frequency are less sure than the rest.", "The sums over the modes are given whether or not the crystal survives to each temperature, and leave out anharmonicity, thermal expansion and the spins' part.", "An instability between the calculated wavevectors could be missed, as could a weak one to a uniform strain.", "The Debye temperature is that of a Debye spectrum with the same mean frequency, and can lie far from the usual one, which rests on the sound waves.", "The dispersion's lines are in the reciprocal axes of the conventional cell, and run from Γ up to the wave that doubles the primitive cell. A point with * is interpolated, which is least sure for the lowest branches, and can make a real mode imaginary. At ζ = 0 the longitudinal modes have their shift for that direction.", "Wavevectors q are in the reciprocal axes of the conventional cell.", "The values leave out spin–orbit coupling.", "The remaining notes are on the crystal's structure and ground state.", "The gap in r²SCAN is typically 20 to 30% too narrow, by our tests.", "r²SCAN can choose the wrong magnetic order, or give one to a crystal that really has none."], "caution": "The crystal's structure or ground state is in some doubt; see the notes after the results.", "structure": {"cell": {"a": 12.011, "b": 5.507, "c": 7.67, "beta": 113.87}, "sites": [["Gd", "8f", 0.1426, 0.4878, 0.2624], ["Hf", "4a", 0, 0, 0], ["O", "4e", 0, 0.1704, 0.25], ["O", "8f", 0.0761, 0.3221, 0.9624], ["O", "8f", 0.1711, 0.1599, 0.6421]], "relaxed_in": "r²SCAN", "starting_structure": "a calculated one from the Alexandria database"}, "values": {"has_imaginary_modes": false, "highest_frequency_cm-1": 713, "optical_frequencies_at_gamma_cm-1": [60, 77, 84, 92, 110, 111, 114, 124, 149, 151, 160, 163, 170, 174, 183, 209, 216, 225, 231, 235, 247, 266, 314, 322, 331, 344, 366, 367, 384, 402, 405, 430, 454, 460, 462, 464, 494, 507, 520, 526, 543, 587, 597, 667, 713], "frequencies_at_zone_boundary_cm-1": {"q = (1, 0, 0)": [33, 55, 57, 71, 80, 91, 101, 109, 120, 130, 132, 146, 147, 151, 160, 165, 168, 190, 191, 213, 214, 232, 242, 261, 278, 282, 328, 337, 355, 361, 374, 385, 399, 400, 444, 445, 459, 462, 487, 509, 520, 529, 575, 593, 599, 620, 693, 705], "q = (0, 0, 1/2)": [42, 42, 67, 67, 84, 84, 106, 106, 112, 112, 141, 141, 146, 146, 157, 157, 202, 202, 209, 209, 222, 222, 244, 244, 290, 290, 333, 333, 363, 363, 375, 375, 431, 431, 447, 447, 461, 461, 505, 505, 522, 522, 557, 557, 610, 610, 695, 695], "q = (1/2, 1/2, 0)": [50, 61, 66, 73, 80, 83, 89, 97, 107, 119, 135, 139, 153, 156, 176, 178, 182, 187, 202, 211, 220, 221, 248, 256, 266, 282, 302, 338, 364, 365, 378, 396, 419, 428, 439, 440, 468, 470, 472, 489, 503, 519, 569, 578, 603, 631, 691, 706], "q = (1, 0, 1/2)": [51, 51, 75, 75, 95, 95, 115, 115, 119, 119, 133, 133, 137, 137, 170, 170, 190, 190, 208, 208, 226, 226, 250, 250, 273, 273, 330, 330, 360, 360, 386, 386, 412, 412, 428, 428, 468, 468, 490, 490, 530, 530, 584, 584, 612, 612, 703, 703], "q = (1/2, 1/2, 1/2)": [51, 58, 65, 73, 87, 89, 100, 104, 118, 120, 125, 135, 152, 162, 174, 176, 186, 194, 198, 216, 216, 221, 237, 251, 276, 286, 320, 323, 348, 360, 393, 395, 414, 433, 436, 445, 468, 469, 472, 490, 498, 519, 577, 592, 592, 616, 697, 702]}, "dispersion_cm-1": {"(ζ, 0, 0)": {"ζ = 0": [0, 0, 0, 60, 77, 85, 92, 111, 111, 114, 124, 149, 160, 162, 163, 173, 174, 184, 216, 225, 230, 231, 235, 247, 266, 314, 328, 331, 366, 367, 381, 384, 405, 414, 430, 454, 462, 464, 488, 507, 520, 526, 543, 572, 597, 660, 667, 713], "ζ = 1/2*": [32, 41, 55, 71, 79, 85, 91, 105, 110, 125, 130, 140, 152, 155, 161, 174, 175, 187, 208, 217, 220, 233, 237, 259, 270, 297, 328, 334, 362, 363, 379, 387, 398, 400, 442, 450, 462, 467, 487, 513, 517, 524, 554, 578, 599, 642, 685, 709], "ζ = 1": [33, 55, 57, 71, 80, 91, 101, 109, 120, 130, 132, 146, 147, 151, 160, 165, 168, 190, 191, 213, 214, 232, 242, 261, 278, 282, 328, 337, 355, 361, 374, 385, 399, 400, 444, 445, 459, 462, 487, 509, 520, 529, 575, 593, 599, 620, 693, 705]}, "(0, ζ, 0)": {"ζ = 0": [0, 0, 0, 60, 77, 83, 100, 110, 111, 115, 124, 151, 154, 163, 170, 172, 174, 183, 209, 221, 225, 231, 236, 263, 266, 314, 322, 344, 366, 367, 374, 402, 405, 430, 449, 457, 460, 462, 494, 507, 520, 526, 543, 562, 587, 649, 667, 713], "ζ = 1/2*": [44, 56, 65, 72, 85, 85, 99, 100, 100, 123, 134, 138, 155, 159, 164, 166, 180, 202, 205, 209, 217, 224, 237, 265, 266, 283, 300, 338, 361, 371, 376, 396, 422, 423, 432, 449, 461, 469, 476, 496, 506, 517, 575, 577, 598, 629, 691, 706], "ζ = 1": [33, 55, 57, 71, 80, 91, 101, 109, 120, 130, 132, 146, 147, 151, 160, 165, 168, 190, 191, 213, 214, 232, 242, 261, 278, 282, 328, 337, 355, 361, 374, 385, 399, 400, 444, 445, 459, 462, 487, 509, 520, 529, 575, 593, 599, 620, 693, 705]}, "(0, 0, ζ)": {"ζ = 0": [0, 0, 0, 60, 77, 84, 92, 111, 111, 114, 124, 149, 151, 160, 163, 173, 174, 196, 216, 225, 231, 235, 241, 247, 266, 314, 325, 331, 366, 367, 384, 386, 405, 430, 454, 460, 462, 464, 490, 507, 520, 526, 543, 561, 597, 622, 667, 713], "ζ = 1/4*": [24, 30, 51, 69, 81, 82, 90, 106, 116, 118, 127, 144, 145, 153, 160, 170, 187, 197, 214, 217, 226, 229, 243, 246, 273, 307, 328, 335, 363, 365, 377, 382, 415, 433, 453, 454, 461, 461, 498, 507, 520, 524, 549, 560, 601, 618, 677, 709], "ζ = 1/2": [42, 42, 67, 67, 84, 84, 106, 106, 112, 112, 141, 141, 146, 146, 157, 157, 202, 202, 209, 209, 222, 222, 244, 244, 290, 290, 333, 333, 363, 363, 375, 375, 431, 431, 447, 447, 461, 461, 505, 505, 522, 522, 557, 557, 610, 610, 695, 695]}}, "density_of_states": {"bin_width_cm-1": 40, "percent_of_modes": [1, 8, 11, 10, 8, 10, 5, 3, 5, 7, 6, 8, 6, 2, 5, 3, 0, 4]}, "mean_frequency_cm-1": 305, "mean_frequency_by_element_cm-1": {"Gd": 139, "Hf": 157, "O": 401}, "debye_temperature_of_the_mean_frequency_K": 585, "widest_gap_cm-1": 11, "branch_groups": [{"branches": 42, "range_cm-1": [0, 532], "kinetic_energy_percent": {"O": 57, "Gd": 28, "Hf": 14}}, {"branches": 6, "range_cm-1": [543, 713], "kinetic_energy_percent": {"O": 98}}], "zero_point_energy_meV_per_atom": 56.7, "vibrational_free_energy_meV_per_atom": {"50 K": 56, "100 K": 54, "200 K": 41, "298 K": 21, "600 K": -80, "1000 K": -270}, "vibrational_entropy_J_per_K_mol_atoms": {"50 K": 2.4, "100 K": 7.2, "200 K": 16.4, "298 K": 23.8, "600 K": 39.3, "1000 K": 51.6}, "isochoric_heat_capacity_J_per_K_mol_atoms": {"50 K": 4.4, "100 K": 9.8, "200 K": 16.8, "298 K": 20.2, "600 K": 23.5, "1000 K": 24.4}, "isochoric_specific_heat_at_298_K_J_per_g_K": 0.282, "mean_on_site_force_constant_N_per_m": {"Gd": 241, "Hf": 343, "O": 176}, "rms_displacement_along_one_axis_at_298_K_Å": {"Gd": 0.077, "Hf": 0.067, "O": 0.097}, "rms_displacement_along_one_axis_at_0_K_Å": {"Gd": 0.032, "Hf": 0.029, "O": 0.059}, "rms_displacement_by_axis_at_298_K_Å": {"Gd": {"a": 0.068, "b": 0.081, "c": 0.077}, "Hf": {"a": 0.067, "b": 0.061, "c": 0.069}, "O": {"a": 0.096, "b": 0.091, "c": 0.102}}}, "ground_state": {"method": "r²SCAN", "program": "dft", "energy_above_hull_meV_per_atom": 60, "magnetic_order": "antiferromagnetic"}, "notes_on_the_results": {"notes": ["The optical frequencies at Γ are without the shift of the longitudinal modes, which takes none above the highest.", "The zone's boundary is listed only where a wave doubles the cell. The softest mode there has 67% of its kinetic energy on Gd and 23% on Hf, and moves the atoms mostly along c. Gd moves furthest.", "The forces are those of its calculated antiferromagnetic order at 0 K.", "The remaining notes are on the crystal's structure and ground state.", "Another structure of this formula, one from the Materials Project in space group Pnma, lies 11 meV per atom below the crystal."]}, "run_times": {"this_property": ["r²SCAN single point, 119 runs (spin-polarised): from 11 s (16 atoms, 48 k-points) to 56 s (32 atoms, 24 k-points) on 16 vCPUs, summing to 66 min.", "PBEsol single point (16 atoms, 36 k-points, spin-polarised): 23 s on 4 vCPUs (AMD EPYC).", "PBEsol single point (16 atoms, 200 k-points, spin-polarised): 34 s on 16 vCPUs (Intel Xeon).", "PBEsol relaxation (16 atoms, 36 k-points, spin-polarised, 6 steps): 14 s on 16 vCPUs (AMD EPYC).", "PBEsol single point with band energies, 2 runs (16 atoms, 200 k-points, spin-polarised): 28 s (bands at 53 k-points) and 40 s (bands at 158 k-points) on 16 vCPUs.", "PBEsol DFPT permittivity and Born charges with their ground state (16 atoms, 45 k-points, further k-points of its own for the field's response, spin-polarised): 57 s on 16 vCPUs (AMD EPYC).", "phonopy, phonon spectrum and thermal properties from given force constants (16 atoms): 8 s on 4 vCPUs (AMD EPYC).", "phonopy, phonon density of states from given force constants (16 atoms): 5 s on 4 vCPUs (AMD EPYC).", "phonopy, phonon dispersion from given force constants (16 atoms): 2 s on 4 vCPUs (AMD EPYC).", "Together these used 18 vCPU-hours."]}}